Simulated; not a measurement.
{"formula": "MgPd2Sb", "space_group": "Fm-3m", "property": "dilute substitutional solute", "of": {"solute": "Si"}, "method": {"name": "r²SCAN supercell, relaxed in a fixed cell and corrected for its strain", "program": "dft", "known_error": "In pure non-magnetic metals, plain r²SCAN missed 22 measured heats of solution by 0.13 eV on average and up to 0.5, 32 changes of volume by 0.6 Å³ and up to 3.8, with transition metals' the worst, and 18 bindings with a vacancy by 0.07 eV and up to 0.2, and all three heats at saturation were 0.3 to 0.7 eV too high; no compound was checked."}, "notes": ["One atom of Si took the place of one of Sb or Mg or Pd in a supercell of 64 atoms that repeats every 11.2 Å, and the atoms were relaxed in the fixed cell. Each of three unlike sites was calculated.", "The values leave out spin–orbit coupling."], "caution": "Some of these results are doubtful; see the notes after them.", "structure": {"cell": {"a": 6.49}, "sites": [["Mg", "4a", 0, 0, 0], ["Pd", "8c", 0.25, 0.25, 0.25], ["Sb", "4b", 0.5, 0.5, 0.5]], "relaxed_in": "r²SCAN", "starting_structure": "a calculated one from the Materials Cloud three-dimensional crystals database, as copied in the data set Massive Atomic Diversity"}, "values": {"replaces": "Sb", "heat_of_solution_from_its_element_eV": -0.66, "chemical_potential_of_the_replaced_atom_for_that_heat_from_its_element_eV": -0.37, "heat_of_solution_at_saturation_eV": 0.41, "change_of_volume_Å3_per_solute_atom": -8.2}, "ground_state": {"method": "r²SCAN", "program": "dft", "energy_above_hull_meV_per_atom": 31, "magnetic_order": "none"}, "notes_on_the_results": {"notes": ["Its heat of solution on Sb is −0.66 eV, counted from Si (space group Fd-3m), so dissolving it gives off heat. By these energies the host lies above a mixture of other phases, and so can't grow in equilibrium. The conditions that those would set stand in for its growth, with a chemical potential, counted from the element at 0 K, of −0.37 eV for Sb. The heat would be 0.25 eV on Mg and 1.71 eV on Pd. At saturation the heat on Sb is 0.41 eV, with chemical potentials, counted from the elements at 0 K, of −1.07 eV for Si and −0.37 eV for Sb, in equilibrium with solid PdSb from the Materials Project, solid Mg₂Pd₅Sb from Alexandria, solid MgPdSb from the Materials Project and solid Pd₆SiSb₂ from OQMD. That heat depends on how stable solid Mg₂Pd₅Sb and solid Pd₆SiSb₂ really are, for which only a predicted structure was used. The higher the heat at saturation, the less dissolves. The host lies 31 meV per atom above its competing phases of other formulas, and is taken as level with them for the chemical potentials, which is a convention: setting them by the host and some of those phases could move a heat by many times that much.", "With the Si on Sb, relaxing moves the nearest atoms: 8 Pd by 0.27 Å inwards; 6 Mg by 0.08 Å outwards. The Si stays on the site, and as nearest neighbours has 8 Pd at 2.54 Å and 6 Mg at 3.32 Å. By the cell's stress and the host's bulk modulus, each atom of Si would shrink the crystal by 8.2 Å³, or 48% of a mean atom's volume. For the fixed cell's strain, 0.01 eV has been taken off its energy there. This state has no moments, and no run started with one on the solute.", "On Mg the Si would change the volume by +5.6 Å³, and has 8 Pd at 2.50 Å and 6 Sb at 3.42 Å.", "With the Si on Pd, a check fails. Of the 37 atoms over 5.4 Å away, it moves 1 by more than the 0.5 Å that is allowed. The largest such move is Pd's 0.56 Å, so the supercell may be too small for it, or the crystal unstable. That bears only on a much dearer site's figure.", "No site between the atoms was calculated. Each cell was relaxed again after the Si had been pushed 0.3 Å off its place, so that no symmetry could hold it. That lowered the cell's energy by 0.51 eV for the lone Si on Pd, and the results above are for that form. A lower form may still have been missed. Zero-point motion and the entropy of vibrations are left out."]}, "run_times": {"this_property": ["Choice of a supercell: 3 s on 16 vCPUs (AMD EPYC).", "r²SCAN single point, 3 runs (4 atoms, 2,000 k-points): 9 to 13 s each on 4 vCPUs (Intel Xeon), summing to 33 s.", "r²SCAN single point, 8 runs (64 atoms): from 23 s (3×3×3 k-mesh, spin-polarised) to 3.8 min (5×5×5 k-mesh) on 16 vCPUs, summing to 11 min.", "r²SCAN relaxation in a fixed cell, 10 runs (64 atoms, 3×3×3 k-mesh): from 18 s (4 steps) to 6.4 min (6 steps) on 16 vCPUs, summing to 20 min.", "Together these used 8.4 vCPU-hours.", "Its runs, timed or not, include those on the perfect crystal, but not any shared ones behind its elements' energies and its competing phases."]}}